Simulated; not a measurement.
{"property": "capture of carriers at a defect's level", "host": "β-Si₃N₄", "formula": "Si3N4", "space_group": "P6_3/m", "defect": "Al on a site of Si next to an interstitial O", "symbol": "Al_Si–O_i", "level": "(0/-1)", "series": ["Capture at the levels of Al_Si–O_i in β-Si₃N₄", "Capture at the (0/-1) level of Al_Si in β-Si₃N₄, alone and with a neighbouring defect", "Capture at the (0/-1) level of O_i in β-Si₃N₄, alone and with a neighbouring defect"], "method": "Every value is calculated by DFT, and not measured, in our plane-wave PAW DFT code. Each is under its method's name: the screened hybrid HSE06; DD-r²SCAN, which is r²SCAN with a share of 1/ε∞ = 0.248 of unscreened exact exchange; the middle-range hybrid HISS; or plain r²SCAN, whose gap is too narrow. The cell has 168 sites, on r²SCAN's lattice, with one mean-value k-point and smooth cutoffs centred on 510 eV (HSE06 and HISS) and 540 eV (DD-r²SCAN and r²SCAN). Each charge's start came from a search of many sites, shapes and spins in r²SCAN and HSE06, on an earlier build. HSE06 relaxed those starts. To find two states that a downhill path joins, one charge's structure is then given the other charge and relaxed. Each method relaxed both states at those spins, and followed each along the line through the minima, with closed shells kept unpolarised. Lower electronic states were searched for at both minima's structures, and not at the other points. The points take a looser SCF tolerance than the default, which moved a test's energy by under 0.2 meV. Where the carrier leaves its orbital on the defect, the difference of the two curves is extended as a straight line. Levels have Kumagai and Oba's correction (Phys. Rev. B 89, 195205), and count from that method's own band edges. The ions beyond the cell are added, as a second vibration that a point charge displaces, to the relaxation energies, Huang–Rhys factors, light, barriers and cross-sections. Cross-sections follow Alkauskas, Yan and Van de Walle (Phys. Rev. B 90, 075202), on each method's anharmonic curves. All take HSE06's electron–phonon coupling with the bands within 26 meV of the edge, uncorrected for the cell's charge, and a point charge's Sommerfeld factor at HSE06's harmonic mean mass. That analysis is by our own code. There is no spin–orbit coupling, dispersion term, vibrational entropy or narrowing of the gap by vibrations.", "lab_check": {"result": "This kind missed most of the marks that were set before it was compared with measurements. Only its levels passed. The figures are HSE06's, mostly for Si, Ge and GaN, and no gate oxide or silicon nitride was checked.", "levels": "Passed in HSE06 and DD-r²SCAN, and missed in the other two. 55 of 57 were found, and missed by 0.13 eV on average (10% of the gap), and by up to 0.67. DD-r²SCAN's missed by 0.13, HISS's by 0.18 and r²SCAN's by 0.28. Differences within a host missed by 0.14 eV, which is 90% of their mean size, though those over 0.2 eV had the right sign in 93% of pairs. The only three in oxides (Ga₂O₃ and ZnO) were all about 0.4 eV too shallow (34 to 71% of their depth). HSE06's gaps of GaN and AlN are 8% too narrow, and the other hybrids' 5 to 16% too wide. Oxides' gaps may be further off.", "relaxation_energies": "Missed. 20 were too large by 0.17 eV on average (53% of the measured mean), as an offset and not a factor, and the other hybrids' were larger still. In GaN about 0.07 eV of that comes from how the measured ones are defined. Changes within a host were good to 28%, and those over 0.1 eV had the right sign in 96% of pairs. Ten phonon energies were 37% too low, largely as they leave out the ions beyond the cell.", "light": "Missed. All 16 energies were too low, by 0.45 eV on average (17%; DD-r²SCAN's missed by 12% and HISS's by 11%) and by up to 1.3 in ZnO, though changes over 0.2 eV within a host all had the right sign. Ten widths in GaN were within 11% on average, but their order was unreliable.", "cross_sections": "Missed badly. 30 of 44 got a value. The 16 that release under three times their relaxation energy were off by a median factor of 10, and by up to 10⁵. The other 14 were off by a median factor of about 6,000, and by up to 10¹⁰ or more, nearly all too low, as were all 7 at attractive centres.", "barriers": "Missed. The cross-sections' own had a value for only 11, which missed by 0.02 eV on average, or as much as their size. Of the 16 classical barriers on the curves, 8 were under 0.1 eV, and the rest were 0.12 to 2.3 eV. So a high barrier or a small cross-section here doesn't show that the real capture is slow."}, "known_error": "A random sample, of 69 levels of 25 defects, was repeated in HSE06 in a cell about twice as large, at one k-point. In gaps over 2 eV the levels moved by 0.3% of the gap on average, the relaxation energies by 1.5% of their mean and the barriers by 5% of theirs. In narrower gaps those were 1.3%, 7% and 27%, the last mostly in a few cases. Cross-sections typically moved under twofold, but at worst by over 10⁵ (in Ge). By the later, fuller set of those repeats, about one in nine distances between the minima, and one in seven Huang–Rhys factors, moved by 10% or more. Searching 26 crossings in all coordinates changed their barriers by about 20% of their mean, and lowered 5 by over 0.1 eV. In a small cell, VASP's HSE06 repeated 172 sums of the two relaxation energies to 0.3% of their mean in the wider gaps, and to 0.5% in the narrower. In one more it ended in another electronic state, and was 55% higher. A barrier that rests on an extended curve is rough. Searching 61 defects again, with three times the random moves, found a lower state at 7 of their 183 stable charges (4%).", "definitions": "Q is the mass-weighted distance along the straight line from the higher charge's minimum (x = 0) to the lower's (x = 1). A charge's relaxation energy is its energy at the other's structure above its own minimum. Its phonon energy is from the cell's curvature along Q about that minimum, and its Huang–Rhys factor counts the phonons in its relaxation. A barrier on the curves is the least classical energy at which the two states meet, with the carrier at its band's edge. Tunnelling or a crossing off the line can make a real activation energy far lower, and a repulsive centre's field adds to it. Marcus's is (released − λ)²/4λ, for the mean relaxation energy λ, where the two are within twofold. A capture is inverted if it releases more than the final charge's relaxation energy. Light's energies are vertical ones, between the level and that band's edge. They're given where they lie in the gap and both charges keep the carrier on the defect, and don't show that it glows. A width is at half height, for a Gaussian. It takes one vibration along the line for all those in the cell, and so is narrower than they would give wherever soft and stiff ones both take part. A cross-section is for direct capture by many phonons alone, into one final structure, and is the coefficient over √(3kT/m), with the density-of-states mass. It leaves out capture through excited or hydrogen-like states, other vibrations, Auger capture and light, so a real one can be far larger. The carrier is taken to be in its band, though many oxides trap holes by themselves. A host's atom between the sites, with an empty site beside it, has sometimes just swung aside by about 1 Å, with its bonds whole. A small v is a vacancy.", "notes_with_values_in_HSE06_unless_they_name_another_method": ["Some of these results are doubtful; see the notes after them."], "band_gap_eV": {"HSE06": 5.77, "DD-r²SCAN": 6.95, "HISS": 6.62, "r²SCAN": 4.99}, "level_above_valence_band_eV": {"HSE06": 0.71, "DD-r²SCAN": 1.18, "HISS": 1.13, "r²SCAN": 0.26}, "distance_between_the_minima_u½Å": {"HSE06": 1.77, "DD-r²SCAN": 1.75, "HISS": 2.2, "r²SCAN": 1.4}, "longest_move_of_an_atom_Å": {"HSE06": 0.25, "DD-r²SCAN": 0.26, "HISS": 0.3, "r²SCAN": 0.21}, "part_of_each_relaxation_energy_from_ions_beyond_the_cell_eV": 0.21, "states": [{"charge": 0, "net_spin_μB": 1, "structure_in_HSE06": "One O lies between the sites, with 1 N at 1.43 Å and 1 Al at 2.00 Å. One Al lies on a 4-fold site of Si, with 4 N at 1.80 to 1.99 Å and 1 O at 2.00 Å. Those two atoms are 2.00 Å apart.", "relaxation_is_a_rough_one_from_an_extended_curve_in": "HSE06, DD-r²SCAN, HISS and r²SCAN", "relaxation_energy_eV": {"HSE06": 0.78, "DD-r²SCAN": 0.91, "HISS": 1.36, "r²SCAN": 0.63}, "phonon_energy_meV": {"HSE06": 44, "DD-r²SCAN": 47, "HISS": 44, "r²SCAN": 35}, "Huang_Rhys_factor": {"HSE06": 15.0, "DD-r²SCAN": 17.0, "HISS": 27.0, "r²SCAN": 14.0}}, {"charge": -1, "net_spin_μB": 0, "structure_in_HSE06": "One O lies between the sites, with 1 N at 1.48 Å and 1 Al at 1.87 Å. One Al lies on a 4-fold site of Si, with 4 N at 1.84 to 1.95 Å and 1 O at 1.87 Å. Those two atoms are 1.87 Å apart.", "relaxation_energy_eV": {"HSE06": 1.09, "DD-r²SCAN": 1.16, "HISS": 1.47, "r²SCAN": 0.8}, "phonon_energy_meV": {"HSE06": 48, "DD-r²SCAN": 50, "HISS": 60, "r²SCAN": 50}, "Huang_Rhys_factor": {"HSE06": 20.0, "DD-r²SCAN": 20.0, "HISS": 23.0, "r²SCAN": 14.0}}], "electron_capture": {"reaction": "Al_Si–O_i(0) + e⁻ → Al_Si–O_i(-1)", "centre": "neutral", "energy_released_eV": {"HSE06": 5.06, "DD-r²SCAN": 5.77, "HISS": 5.49, "r²SCAN": 4.73}, "barrier_rests_on_an_extended_curve_in": "r²SCAN", "barrier_on_the_curves_eV": {"HSE06": "over 2.5", "DD-r²SCAN": "over 2.5", "HISS": "over 2.5", "r²SCAN": "over 2.5"}, "Marcus's_barrier_eV": {"HSE06": "over 2.5", "DD-r²SCAN": "over 2.5", "HISS": "over 2.5", "r²SCAN": "over 2.5"}, "emitted_light_eV": {"HSE06": 3.97, "DD-r²SCAN": 4.62, "HISS": 4.02, "r²SCAN": 3.92}, "its_width_at_0_K_eV": {"HSE06": 0.65, "DD-r²SCAN": 0.67, "HISS": 0.62, "r²SCAN": 0.63}, "doubts_on_the_cross_section": "In HSE06 the capture releases over three times its relaxation energy, where one vibration gives far too little, and other routes usually take over.", "direct_multiphonon_cross_section_at_300_K_cm²": {"HSE06": "under 1e-24", "DD-r²SCAN": "under 1e-24", "r²SCAN": "under 1e-24"}, "in_HSE06": {"coupling_eV_per_u½Å": 0.031, "coupling_taken_at": "Al_Si–O_i(0)", "Sommerfeld_factor_at_300_K": 1.0}}, "hole_capture": {"reaction": "Al_Si–O_i(-1) + h⁺ → Al_Si–O_i(0)", "centre": "attractive", "energy_released_eV": {"HSE06": 0.71, "DD-r²SCAN": 1.18, "HISS": 1.13, "r²SCAN": 0.26}, "barrier_rests_on_an_extended_curve_in": "HSE06, DD-r²SCAN, HISS and r²SCAN", "barrier_on_the_curves_eV": {"HSE06": 0.0, "DD-r²SCAN": 0.02, "HISS": 0.01, "r²SCAN": 0.05}, "Marcus's_barrier_eV": {"HSE06": 0.01, "DD-r²SCAN": 0.01, "HISS": 0.01, "r²SCAN": 0.07}, "absorbed_light_that_frees_the_carrier_eV": {"HSE06": 1.8, "DD-r²SCAN": 2.34, "HISS": 2.6, "r²SCAN": 1.07}, "doubts_on_the_cross_section": "A value over 4.2e-14 cm² passes what s-wave scattering allows at 300 K, so it only shows that the capture is very fast.", "direct_multiphonon_cross_section_at_300_K_cm²": {"HSE06": 2.9e-13, "DD-r²SCAN": 1.7e-13, "r²SCAN": 3.2e-14}, "its_range_among_the_hybrids_in_decades": 0.2, "in_HSE06": {"coupling_eV_per_u½Å": 0.043, "coupling_taken_at": "Al_Si–O_i(0)", "Sommerfeld_factor_at_300_K": 21.0, "coefficient_at_300_K_cm³_per_s": 3.3e-06, "cross_section_cm²": {"150 K": 6.2e-13, "450 K": 1.8e-13}, "its_activation_energy_near_300_K_eV": -0.03}}, "agreement_between_methods": {"the_level_lies": {"in the gap's lower half": "HSE06, DD-r²SCAN, HISS and r²SCAN"}, "the_lower_barrier_on_the_curves_is": {"the hole's": "HSE06, DD-r²SCAN, HISS and r²SCAN"}, "the_electron's_capture_is": {"inverted": "HSE06, DD-r²SCAN, HISS and r²SCAN"}, "the_hole's_capture_is": {"not inverted": "HSE06, HISS and r²SCAN", "inverted": "DD-r²SCAN"}, "range_of_λ_among_the_hybrids_as_percent_of_its_mean": 42}, "atoms_in_HSE06": {"orbital_that_takes_the_carrier": "By Löwdin's projections at x = 0.5 and one k-point, which can make like atoms differ, it has 40% on O1 (mostly p) and 33% on N4 (mostly p), and 4% on the half of the atoms that is furthest from the defect.", "bonds_and_near_distances_that_change_most_Å_from_0_to_-1": ["O1–N4 2.34 → 2.66", "O1–Al1 1.995 → 1.875", "N2–Al1 1.803 → 1.874", "N1–Si1 1.807 → 1.742", "N1–O1 1.428 → 1.479", "N4–Si2 1.724 → 1.673", "Si3–N4 1.735 → 1.687"], "columns": "atom | place at x = 0, in Å from the defect's middle | move to x = 1, in Å | moments at x = 0 and 1, in μB | Bader charges likewise", "nearest_atoms": ["O1 | -0.62 -0.76 -0.14 | 0.01 -0.09 0.24 | 0.45 0.00 | -0.59 -0.88", "Al1 | 0.62 0.76 0.14 | -0.11 -0.12 -0.05 | 0.01 0.00 | 2.52 2.53", "N1 | 0.71 -1.22 0.05 | 0.09 -0.07 0.04 | 0.06 0.00 | -1.48 -1.63", "N2 | 2.34 1.32 0.10 | -0.07 -0.03 0.00 | 0.00 0.00 | -2.40 -2.39", "N3 | -0.21 1.17 1.69 | 0.02 0.06 0.00 | 0.00 0.00 | -2.40 -2.39", "N4 | -0.22 1.12 -1.46 | 0.03 0.11 -0.04 | 0.32 0.00 | -2.10 -2.39", "Si1 | 0.85 -2.12 1.62 | 0.02 -0.02 -0.01 | 0.01 0.00 | 3.18 3.19", "Si2 | 0.65 0.59 -2.85 | -0.01 0.04 0.02 | 0.02 0.00 | 3.19 3.19", "Si3 | -1.82 1.79 -1.38 | 0.05 0.00 -0.01 | 0.02 0.00 | 3.19 3.19", "N5 | 2.24 1.27 -2.82 | 0.01 0.00 -0.02 | 0.01 0.00 | -2.38 -2.39"]}, "curves_in_HSE06": {"columns": "x | Q in u½Å | the cell's energy in eV above its own minimum, of Al_Si–O_i(0) | of Al_Si–O_i(-1). Brackets mark a point that the curve leaves out, as one charge's electrons are changing their state there or before it, and a dash one that wasn't obtained.", "points": ["-1.75 | -3.09 | 2.614 | 6.999", "-1.31 | -2.32 | 1.414 | 4.902", "-0.88 | -1.55 | 0.614 | 3.202", "-0.45 | -0.80 | 0.156 | 1.888", "0.00 | 0.00 | 0.000 | 0.887", "0.25 | 0.44 | 0.044 | 0.497", "0.50 | 0.88 | 0.167 | 0.220", "0.75 | 1.33 | 0.341 | 0.055", "1.00 | 1.77 | (0.459) | 0.000", "1.40 | 2.48 | (0.606) | 0.139", "1.83 | 3.24 | (1.063) | 0.598", "2.27 | 4.02 | (1.857) | 1.396", "2.74 | 4.86 | (3.047) | 2.594"]}, "host_crystal": {"primitive_cell_Å": ["0.0000 0.0000 -2.9061", "3.8027 -6.5865 0.0000", "-7.6055 0.0000 0.0000"], "supercell_matrix": [[0, 2, 1], [0, 1, -1], [-4, -1, 0]], "nearest_image_Å": 13.2, "means_over_directions_in_r²SCAN": {"optical_permittivity": 4.02, "static_permittivity": 7.75, "mean_longitudinal_optical_phonon_meV": 130}, "masses_of_one_band_and_valley_in_HSE06": {"electron": {"density_of_states": 0.71, "harmonic_mean": 0.47}, "hole": {"density_of_states": 1.0, "harmonic_mean": 0.96}}}, "notes_on_the_results": {"notes_with_values_in_HSE06_unless_they_name_another_method": ["In HISS an atom ended over 0.25 Å from its start, so the values are for another structure than HSE06's.", "In HISS the carrier changes its orbital on the defect between the minima. The curves keep to one orbital, so barriers beyond that change are less sure."]}, "run_times": ["HSE06 relaxation and search for lower electronic states in our DFT code, 3 runs (169 atoms): 19 to 32 s each on one H100.", "HSE06 in our DFT code: both charges' relaxations, the points of both curves, and the searches for lower electronic states (169 atoms): 184 s on one H100.", "HSE06 relaxation of the perfect supercell, and band edges in the primitive cell, in our DFT code (168 atoms): 12 s on one H200.", "HSE06 electron–phonon couplings with the band edges in our DFT code (169 atoms): 136 s on one H100.", "DD-r²SCAN in our DFT code: both charges' relaxations, the points of both curves, and the searches for lower electronic states (169 atoms): 213 s on one H100.", "DD-r²SCAN relaxation of the perfect supercell, and band edges in the primitive cell, in our DFT code (168 atoms): 16 s on one H200.", "HISS in our DFT code: both charges' relaxations, the points of both curves, and the searches for lower electronic states (169 atoms): 252 s on one H100.", "HISS relaxation of the perfect supercell, and band edges in the primitive cell, in our DFT code (168 atoms): 27 s on one H200.", "r²SCAN in our DFT code: both charges' relaxations, the points of both curves, and the searches for lower electronic states (169 atoms): 650 s on 32 vCPUs (Intel Xeon 6975P-C).", "r²SCAN relaxation of the perfect supercell, and band edges in the primitive cell, in our DFT code (168 atoms): 9 s on 32 vCPUs (AMD EPYC)."]}